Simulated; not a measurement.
{"formula": "ErI2Br", "space_group": "C2/m", "property": "refractive index and optical absorption", "method": {"name": "r²SCAN+rVV10 by independent particles, moved to HSE06's gap, without excitons, local fields, phonons or spin–orbit coupling", "program": "our DFT code", "known_error": "We have no test with 4f electrons held in the core, and in our tests on 54 other crystals with direct gaps over 1.2 eV, it missed the refractive index measured below the gap by 3% on average."}, "notes": ["Local fields would lower the index and the absorption most for light polarised perpendicular to its layers. In our tests on four layered semiconductors, that index less the one within the layers was 0.2 to 0.6 too high, so a large birefringence may be half the real one, and a small one many times too small or of the wrong sign. If p, d or f levels of I form a band edge, spin–orbit coupling mixes them, which can brighten a weak or forbidden transition, though not one that parity forbids, and can shrink the spread between polarisations. The 4f electrons of Er are held in the core, so every transition from or to them is missing, and the real crystal can absorb light below these onsets.", "The onsets share the error of HSE06's gap. In our tests on six semiconductors with 4f electrons in the core, HSE06's gap was narrower than the measured one, mostly an edge of absorption, by 0.35 eV on average and by up to 0.6.", "Coordinates of k are in the reciprocal axes of the conventional cell.", "The remaining notes are on the crystal's structure and ground state.", "Er is calculated as trivalent, with its 4f electrons held in the core, so their moment and levels are left out. Its PAW file is pslibrary's, regenerated with an added f projector that was set by agreement with VASP.", "The gap in r²SCAN+rVV10 is usually too narrow, but the 4f levels that are left out, above all Pr's and Tb's, can really lie inside a wide gap, and make the real one narrower still.", "With spin–orbit coupling a gap in r²SCAN+rVV10 is usually too narrow, so it needn't be nearer the real one than the gap without.", "The ground state's values with spin–orbit coupling are our DFT code's without it, plus the changes that VASP finds in r²SCAN, since our DFT code can't add it with our PAW files that hold 4f electrons in the core."], "caution": "Some of these results are doubtful; see the notes after them.", "values": {"refractive_index_at_long_wavelengths": 2.01, "electronic_permittivity": 4.03, "refractive_index_at_589_nm": 2.08, "refractive_index_at_589_nm_by_polarisation": {"at 42° from c": 2.04, "along b": 2.07, "at 23° from a": 2.13}, "birefringence_at_long_wavelengths": 0.07, "birefringence_at_589_nm": 0.087, "abbe_number": 19, "onset_of_direct_absorption_at_1_per_μm_eV": 4.18, "onset_above_band_gap_eV": 0.44, "onset_of_direct_absorption_at_10_per_μm_eV": 4.41, "direct_absorption_at_589_nm_per_μm": 0, "efficiency_of_an_ideal_solar_cell_0.5_μm_thick_by_direct_absorption_percent": 0.0}, "structure": {"cell": {"a": 7.39, "b": 12.429, "c": 7.287, "beta": 108.99}, "sites": [["Er", "4g", 0, 0.1628, 0], ["I", "8j", 0.2489, 0.1691, 0.7485], ["Br", "4i", 0.2142, 0, 0.2295]], "relaxed_in": "r²SCAN+rVV10", "starting_structure": "a calculated one, made by putting other elements into a structure from the Materials Project or the Crystallography Open Database and relaxing it with the learned potential PET-OMat"}, "ground_state": {"method": "r²SCAN+rVV10", "program": "our DFT code", "energy_above_hull_meV_per_atom": 9, "magnetic_order_without_4f_moments": "none"}, "notes_on_the_results": {"notes": ["Every transition is moved up by 0.59 eV, which makes the least direct gap 3.79 eV, as in HSE06. The band gap in HSE06 is 3.74 eV, and without phonons nothing is absorbed between the two.", "The transition across r²SCAN+rVV10's least direct gap, at the zone-boundary point k = (0, 1, 0), is forbidden or nearly so: its Kane energy 2|p|²/m is under 0.01 eV. The first transition at that point whose mean Kane energy is 1 eV or more lies 0.43 eV higher.", "Direct absorption that is under 1 per μm, but can still matter in a thick piece, begins at the least direct gap of 3.79 eV.", "Some polarisation reaches 1 per μm at 4.14 eV, and at 4.33 eV all of them do, a spread of 0.18 eV. The first polarisation lies at 14° from c and the last along b, 90° apart.", "Up to 11 eV, the mean ε₂, smoothed by 0.1 eV, has peaks of 5.0 at 5.0 eV, 5.5 at 7.8 eV and 6.0 at 8.6 eV.", "Spin–orbit coupling, which is left out, narrows the least direct gap by an estimated 0.14 eV, and may move the onsets by as much.", "The remaining notes are on the crystal's structure and ground state.", "The ground state's band edges weren't searched for again with spin–orbit coupling, so its gap with that may be too wide."]}, "run_times": {"this_property": ["Our DFT code, HSE06 single point with band energies (8 atoms, 3×3×3 k-mesh, bands at 5 k-points): 61 s on 16 vCPUs (Intel Xeon).", "Our DFT code, r²SCAN+rVV10 single point with independent-particle optics (8 atoms, 63 k-points, 116 bands, k·p interpolation between the k-points): 1.7 min on 4 vCPUs (Intel Xeon).", "Our DFT code, r²SCAN+rVV10 single point with independent-particle optics (8 atoms, 63 k-points, 1 k-point for the optics, 32 empty bands): 36 s on 4 vCPUs (Intel Xeon).", "Together these used 26 vCPU-minutes."]}}